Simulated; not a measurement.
{"material": "amorphous SiO₂/largely crystalline HfO₂ with an oxide layer of 50% Nb and 50% Sc", "family": "dipole layers between amorphous silica and largely crystalline hafnia", "design": {"dopant": "Sc", "codopant": "Nb", "share": 50}, "added_cations_1e14_per_cm2": {"Nb": 3.63, "Sc": 3.63}, "method": "Learned potentials made this structure. NEP89 quenched the two films, and PET-MAD relaxed them, and then, with every mass set to 25 u, melted the middle of the stack at 5000 K, held it at 3200 K for 4.5 ps, cooled it to 1400 K in 9 ps and then to 100 K, and relaxed it. r²SCAN at 500 eV (PAW, Γ point, dipole correction) then relaxed it for up to 12 steps, towards 0.12 eV/Å. Atoms tagged 0 stayed where the potentials put them, and those tagged 2 moved as one body. The undoped stacks' and crystalline oxides' values were calculated beforehand in the DFT code, with the same PAW files. A threshold shift is the vacuum step of a blank, which is the same stack with a layer of HfO₂, less this stack's.", "check_against_measurements": "This method missed its check: for six elements, differences between mean shifts were 0.32 V off, where 0.25 was allowed and predicting no change gives 0.44. That supports a large change's direction, and not its size. The other quantities are unchecked. No measured shift was compared for Nb. Measured with Sc alone, in other stacks: −0.05 V for a whole film of its oxide, with fixed charge taken out (Adachi et al., ECS Transactions 11(4), 157, 2007).", "limits": "There is no silicon channel, gate metal or fixed charge, and the layer was put at the interface by hand. The potentials have no explicit long-range electrostatics. PET-MAD's energies favour large dipoles more than r²SCAN's do, so it probably exaggerates differences between layers. The slab's free faces can set its gap. The melt's height is fixed by an assumed volume for each oxide, which the added thickness mostly repeats.", "note": "This is one small glass. Its step scatters from glass to glass by 0.6 to 1.2 V, depending on the layer, so only the mean of many is a prediction. A state's shares are as the DFT code divides it among the atoms, and another division would give other shares.", "zero_of_the_shifts": "The blank only adds HfO₂ to HfO₂, which should shift nothing, yet its vacuum step lies 0.26 ± 0.05 V from that of the stack with no layer, for an unknown cause. So the zero of these shifts is unsure by about that much, and those from the blank were mostly more negative than the measured ones. This layer's mean shift is negative from the blank and positive from the stack with no layer, so the calculation doesn't show which way it moves a threshold.", "threshold_shift_of_all_cells_V": {"mean": -0.1, "standard_error": 0.065, "cells": 128, "mean_from_the_stack_with_no_layer": 0.164}, "r2SCAN": {"vacuum_step_hafnia_less_silica_eV": -2.083, "slab_gap_eV": 3.262, "highest_filled_state_shares": {"O": 0.96, "Si": 0.03, "Hf": 0.0, "Nb": 0.0, "Sc": 0.01}, "lowest_empty_state_shares": {"O": 0.3, "Si": 0.0, "Hf": 0.05, "Nb": 0.62, "Sc": 0.03}, "threshold_shift_V": 0.465, "largest_force_left_eV_per_angstrom": 0.313, "dopants": {"Nb": {"effective_coordination_number": 4.39, "oxygen_bond_angstrom": 1.908, "share_of_its_oxygens_on_Si": 0.06, "share_of_its_oxygens_on_Hf": 0.56}, "Sc": {"effective_coordination_number": 4.56, "oxygen_bond_angstrom": 2.054, "share_of_its_oxygens_on_Si": 0.33, "share_of_its_oxygens_on_Hf": 0.33}}, "Si_O_Si_bridges": 45, "oxygens_on_one_Si": 7, "O_O_bonds": 0}, "structure_from_the_learned_potentials": {"cell_angstrom": [10.5, 10.5, 29.0], "elements": "O O O O Si O Si O O O O O Si O O Si Si Si O Si Si O O O Si O Si O O Si O O O Si O O O O O Si Si O O Si O O O O O Si Si O O O O O O Si Si O Si O O O Si Si O O Si O O Si O O Hf Hf O O O O O O O O O Hf Hf O Hf O Hf Hf Hf Hf O O Hf O Hf O O O O O O O O Hf Hf O Hf Hf Hf O O O Hf O O O O O O Hf O Hf O O O O O O Hf Hf O O O Hf O O O O Hf Hf O O Nb O Nb O O O O O O Sc O Sc O O Sc Nb Nb O O O O Sc", "tags": "101100001101111010111001000011101101111100010001011101000000111001010010112112121122211212111222212212111212222211222221211211111212212111122212111111111111111111111111", "positions_angstrom": [[4.365, 8.578, 9.954], [8.443, 6.073, 7.713], [7.346, 5.606, 12.01], [5.292, 0.032, 11.81], [9.724, 2.888, 8.194], [2.887, 0.908, 7.898], [4.263, 3.494, 6.866], [10.034, 6.24, 5.703], [0.418, 8.642, 10.224], [1.52, 9.501, 13.151], [4.219, 4.968, 6.199], [9.227, 6.584, 10.18], [3.414, 1.876, 9.138], [5.305, 6.21, 10.294], [0.586, 6.429, 11.898], [7.697, 0.242, 5.724], [2.544, 2.849, 11.81], [8.454, 5.959, 6.079], [5.968, 3.398, 11.573], [2.194, 6.137, 11.919], [5.944, 6.491, 11.803], [3.634, 6.554, 8.061], [2.22, 6.694, 5.897], [1.403, 2.28, 12.754], [1.938, 1.7, 6.812], [7.77, 4.581, 5.489], [6.352, 8.117, 5.983], [4.83, 7.526, 5.839], [7.574, 4.554, 9.666], [5.482, 1.634, 11.252], [8.67, 3.256, 11.664], [3.028, 2.708, 6.11], [8.915, 8.842, 8.778], [8.838, 5.437, 9.122], [8.655, 2.882, 7.006], [9.275, 1.904, 9.424], [6.192, 8.102, 11.851], [2.589, 4.522, 11.989], [2.324, 2.302, 10.281], [8.66, 1.751, 10.933], [7.491, 9.409, 8.367], [9.236, 10.458, 5.28], [0.541, 7.594, 7.798], [2.492, 8.512, 13.942], [6.641, 9.567, 5.251], [3.904, 3.24, 8.458], [10.012, 4.357, 8.829], [6.708, 9.65, 9.736], [6.643, 8.289, 7.566], [4.03, 6.999, 9.612], [7.389, 4.159, 11.23], [2.702, 7.098, 13.144], [7.672, 0.173, 7.358], [4.062, 2.287, 12.235], [0.144, 10.117, 7.565], [0.609, 8.67, 5.396], [5.844, 3.1, 6.695], [0.024, 8.908, 8.646], [0.727, 7.261, 6.197], [7.322, 1.73, 5.171], [10.106, 7.526, 11.174], [6.392, 3.519, 14.545], [2.72, 6.623, 10.478], [1.306, 0.767, 5.64], [0.179, 10.134, 5.935], [5.593, 9.265, 10.832], [0.671, 2.4, 7.613], [9.243, 8.158, 12.43], [3.73, 6.478, 6.464], [7.495, 7.1, 5.437], [4.755, 1.35, 9.815], [7.357, 3.101, 6.078], [7.576, 5.338, 19.854], [0.148, 10.274, 17.591], [7.432, 7.034, 23.4], [0.961, 3.627, 19.574], [2.439, 5.043, 16.893], [8.58, 1.784, 23.828], [7.444, 3.88, 17.84], [8.906, 3.535, 22.015], [10.296, 6.905, 17.936], [0.025, 8.786, 20.194], [3.33, 5.28, 23.826], [0.933, 3.531, 21.823], [0.894, 8.783, 23.781], [0.917, 10.482, 19.598], [8.42, 9.167, 14.02], [8.582, 8.782, 23.829], [6.508, 3.467, 19.686], [6.181, 3.536, 21.816], [3.983, 8.876, 18.318], [4.055, 1.49, 18.246], [0.92, 6.97, 19.688], [7.433, 3.534, 23.402], [3.336, 8.787, 23.825], [6.14, 8.785, 23.77], [4.772, 8.786, 22.295], [7.967, 1.922, 16.254], [10.024, 8.784, 22.306], [3.335, 1.784, 23.824], [5.505, 5.295, 16.301], [3.652, 3.534, 22.008], [2.014, 8.201, 18.389], [9.642, 8.089, 15.311], [3.201, 3.799, 14.55], [3.656, 7.034, 22.015], [0.413, 5.219, 14.684], [4.772, 1.786, 22.295], [7.436, 0.032, 23.402], [0.891, 1.785, 23.783], [10.023, 1.785, 22.307], [2.185, 3.532, 23.405], [6.672, 0.049, 19.849], [9.669, 0.175, 14.658], [8.905, 7.037, 22.01], [6.135, 5.285, 23.772], [2.185, 7.034, 23.406], [6.182, 7.032, 21.814], [0.934, 7.037, 21.822], [4.639, 6.906, 18.382], [3.655, 0.037, 22.008], [2.252, 5.421, 19.593], [5.016, 5.082, 20.125], [2.19, 0.033, 23.407], [3.928, 9.36, 14.195], [6.351, 7.078, 19.728], [7.365, 6.996, 17.884], [0.167, 1.766, 20.06], [2.633, 2.92, 18.698], [0.888, 5.288, 23.774], [5.351, 8.418, 16.431], [8.578, 5.287, 23.825], [4.769, 5.283, 22.297], [3.837, 5.012, 18.376], [6.139, 1.787, 23.769], [4.877, 8.728, 20.166], [10.209, 5.35, 20.128], [8.864, 5.301, 18.22], [7.625, 1.772, 19.719], [8.908, 0.034, 22.016], [0.934, 0.033, 21.826], [6.183, 0.033, 21.816], [0.552, 8.412, 16.778], [10.019, 5.287, 22.301], [5.143, 1.57, 16.187], [7.092, 1.421, 10.864], [6.491, 3.007, 16.294], [5.105, 3.326, 18.026], [5.015, 10.074, 15.527], [9.438, 0.65, 11.805], [10.255, 3.846, 18.035], [0.859, 2.425, 15.81], [5.518, 10.42, 18.244], [2.85, 0.093, 19.266], [6.731, 10.096, 14.707], [4.83, 4.011, 13.371], [7.479, 8.744, 19.86], [9.851, 1.304, 16.331], [5.011, 5.894, 12.952], [3.507, 10.313, 16.835], [9.223, 6.238, 14.488], [1.674, 4.098, 15.486], [6.586, 6.737, 16.201], [7.34, 7.399, 14.526], [5.03, 1.768, 20.104], [1.962, 8.184, 15.455], [8.334, 5.589, 16.085], [0.445, 0.62, 13.056]]}, "structure_after_r2SCAN": {"cell_angstrom": [10.5, 10.5, 29.0], "elements": "O O O O Si O Si O O O O O Si O O Si Si Si O Si Si O O O Si O Si O O Si O O O Si O O O O O Si Si O O Si O O O O O Si Si O O O O O O Si Si O Si O O O Si Si O O Si O O Si O O Hf Hf O O O O O O O O O Hf Hf O Hf O Hf Hf Hf Hf O O Hf O Hf O O O O O O O O Hf Hf O Hf Hf Hf O O O Hf O O O O O O Hf O Hf O O O O O O Hf Hf O O O Hf O O O O Hf Hf O O Nb O Nb O O O O O O Sc O Sc O O Sc Nb Nb O O O O Sc", "tags": "101100001101111010111001000011101101111100010001011101000000111001010010112112121122211212111222212212111212222211222221211211111212212111122212111111111111111111111111", "positions_angstrom": [[4.311, 8.449, 10.013], [8.443, 6.073, 7.713], [7.317, 5.515, 11.955], [5.266, -0.049, 11.757], [9.724, 2.888, 8.194], [2.887, 0.908, 7.898], [4.263, 3.494, 6.866], [10.034, 6.24, 5.703], [0.488, 8.593, 10.18], [1.395, 9.204, 13.057], [4.219, 4.968, 6.199], [9.177, 6.558, 10.107], [3.467, 1.836, 9.111], [5.07, 6.06, 10.519], [0.456, 6.314, 11.825], [7.697, 0.242, 5.724], [2.554, 2.673, 11.751], [8.454, 5.959, 6.079], [5.907, 3.359, 11.393], [2.039, 5.908, 11.692], [5.878, 6.397, 11.924], [3.634, 6.554, 8.061], [2.22, 6.694, 5.897], [1.456, 2.137, 12.79], [1.938, 1.7, 6.812], [7.77, 4.581, 5.489], [6.352, 8.117, 5.983], [4.83, 7.526, 5.839], [7.522, 4.53, 9.565], [5.511, 1.545, 11.199], [8.635, 3.304, 11.634], [3.028, 2.708, 6.11], [8.919, 8.876, 8.825], [8.816, 5.401, 9.084], [8.655, 2.882, 7.006], [9.26, 1.924, 9.434], [6.167, 7.998, 11.864], [2.471, 4.336, 11.796], [2.329, 2.113, 10.244], [8.71, 1.756, 10.971], [7.491, 9.409, 8.367], [9.236, 10.458, 5.28], [0.541, 7.594, 7.798], [2.403, 8.145, 13.685], [6.641, 9.567, 5.251], [3.904, 3.24, 8.458], [10.012, 4.357, 8.829], [6.668, 9.574, 9.732], [6.643, 8.289, 7.566], [3.925, 6.895, 9.641], [7.319, 4.104, 11.106], [2.734, 6.805, 12.833], [7.672, 0.173, 7.358], [4.085, 2.159, 12.122], [0.144, 10.117, 7.565], [0.609, 8.67, 5.396], [5.844, 3.1, 6.695], [0.024, 8.908, 8.646], [0.727, 7.261, 6.197], [7.322, 1.73, 5.171], [10.101, 7.489, 11.04], [6.372, 2.478, 13.952], [2.502, 6.456, 10.257], [1.306, 0.767, 5.64], [0.179, 10.134, 5.935], [5.566, 9.161, 10.828], [0.671, 2.4, 7.613], [9.139, 8.202, 12.11], [3.73, 6.478, 6.464], [7.495, 7.1, 5.437], [4.84, 1.307, 9.722], [7.357, 3.101, 6.078], [7.359, 4.468, 19.257], [-0.041, 9.459, 17.175], [7.22, 6.068, 22.804], [0.655, 2.665, 18.993], [2.019, 4.06, 16.46], [8.368, 0.819, 23.232], [7.149, 3.094, 17.275], [8.694, 2.57, 21.419], [10.063, 6.026, 17.358], [-0.212, 7.826, 19.628], [3.117, 4.315, 23.23], [0.72, 2.566, 21.226], [0.681, 7.818, 23.185], [0.75, 9.519, 19.089], [8.387, 8.645, 13.853], [8.369, 7.817, 23.232], [6.277, 2.587, 19.1], [5.968, 2.571, 21.219], [3.724, 7.951, 17.715], [3.778, 0.6, 17.73], [0.662, 6.015, 19.103], [7.22, 2.569, 22.806], [3.123, 7.822, 23.228], [5.927, 7.82, 23.173], [4.559, 7.821, 21.699], [7.728, 1.065, 15.92], [9.811, 7.819, 21.71], [3.122, 0.819, 23.228], [5.414, 4.3, 15.489], [3.439, 2.569, 21.411], [1.786, 7.291, 17.923], [9.649, 7.284, 14.774], [3.208, 3.385, 14.253], [3.444, 6.069, 21.419], [0.275, 4.52, 14.163], [4.559, 0.821, 21.698], [7.223, -0.932, 22.805], [0.678, 0.82, 23.187], [9.811, 0.82, 21.711], [1.973, 2.567, 22.809], [6.437, -0.87, 19.222], [9.56, -0.454, 14.596], [8.692, 6.072, 21.414], [5.922, 4.32, 23.176], [1.973, 6.069, 22.81], [5.97, 6.067, 21.217], [0.722, 6.072, 21.225], [4.357, 5.925, 17.756], [3.442, -0.928, 21.412], [1.982, 4.438, 19.12], [4.784, 4.168, 19.574], [1.977, -0.932, 22.81], [3.866, 8.917, 13.802], [6.119, 6.154, 19.1], [7.053, 6.05, 17.226], [-0.082, 0.804, 19.497], [2.31, 1.931, 18.15], [0.675, 4.323, 23.177], [5.056, 7.516, 15.902], [8.365, 4.322, 23.228], [4.556, 4.318, 21.701], [3.513, 4.088, 17.865], [5.927, 0.822, 23.172], [4.667, 7.794, 19.538], [9.948, 4.376, 19.487], [8.611, 4.438, 17.554], [7.38, 0.864, 19.074], [8.695, -0.931, 21.419], [0.721, -0.932, 21.23], [5.97, -0.932, 21.219], [0.357, 7.645, 16.298], [9.807, 4.322, 21.704], [4.833, 0.831, 15.716], [7.152, 1.341, 10.958], [6.287, 2.172, 15.748], [4.825, 2.485, 17.524], [4.938, 9.4, 15.224], [9.587, 0.774, 11.861], [9.888, 2.749, 17.422], [0.648, 1.571, 15.154], [5.352, 9.513, 17.553], [2.681, -0.86, 18.787], [6.648, 9.455, 14.542], [4.895, 3.767, 13.346], [7.245, 7.822, 19.221], [9.668, 0.766, 16.266], [5.195, 5.779, 13.26], [3.241, 9.513, 16.389], [9.046, 5.477, 13.904], [1.477, 3.293, 14.826], [6.268, 5.959, 15.513], [7.325, 6.857, 14.238], [4.822, 0.799, 19.529], [1.923, 7.599, 15.143], [8.153, 4.714, 15.434], [0.42, 0.417, 13.238]]}, "run_times": ["melt and quench of 2 cells with the learned potential PET-MAD, 64 runs (168 atoms): 2,104 to 5,550 s each on 4 vCPUs (AMD EPYC, Intel Xeon).", "r²SCAN relaxation, 128 runs (168 atoms): 101 to 1,248 s each on 16 vCPUs (AMD EPYC, Intel Xeon).", "HSE06 single point, 4 runs (168 atoms): 422 to 907 s each on 16 vCPUs (AMD EPYC, Intel Xeon)."]}